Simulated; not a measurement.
{"step": "CH2CHCHCH2O* + O* → CH2CHCHCHO* + OH*", "face": "Ir(211)", "about": "Part of a network of reactions for the thermal atomic layer deposition of Ir on itself. The slab was cut from the crystal at rev-vdW-DF2's lattice (a = 3.859 Å), and is 8.5 Å thick, with its lowest 50% of atoms held. It has (111) terraces three atoms wide, between (100) steps. In rev-vdW-DF2's tests of this slab with Cl, CO and an adatom, a finer k-mesh than the energies' moved an energy of adsorption by up to 0.008 eV (0.4%), a wider cell (where the site was the same) by 0.009 eV (0.5%), and more held layers by 0.02 eV (1.2%), where the percentages are of those energies' mean size.", "method": "Plane-wave PAW DFT in our DFT code. rev-vdW-DF2 made the structures and vibrations, from starts that learned potentials proposed, and r²SCAN+rVV10, optB88-vdW and RPBE are single points on those structures. optB88-vdW is close kin to rev-vdW-DF2, so their agreement shows little, and RPBE has no dispersion, so it binds large fragments too weakly. A star marks what is adsorbed. Each fragment is alone in its cell on a clean face, where a film that grows is crowded and rough. Energies are electronic, with no zero-point energy unless they say so. The slab is Ir72, with its lowest 36 atoms held, in a cell of 1.09 nm² by 25 Å, with a dipole correction. Its k-mesh is 2×2 shifted for structures and 3×3 shifted for energies, which are extrapolated from a Gaussian smearing of 0.2 eV. Each energy had a search for lower electronic states. rev-vdW-DF2's also tested for a magnet, and the other methods have spin only where it found one. Wavenumbers are with the slab held still, so by the reduced mass the stretch of a bond to one of its atoms is too low, by up to about half where that atom is much the lighter. Reactants and products are each at their lowest found, and apart, from runs that aren't among those timed here. Atoms count as bonded within 1.22 times the sum of their covalent radii plus 0.1 Å, and hollows of different stacking aren't told apart.", "search": "The learned potential PET-MAD began 54 scans and 120 guesses with the bonds half made, and refined the lowest, which it also tried at 72 other places. Another learned potential climbed from 32 copies of the lowest tops. DFT tried 3 of the lowest paths, and a lower one may exist. Moves between sites and conformers are taken to be faster than the step. One calculator jumped between all these structures, which is the likely cause of any warning on its trajectory's energy. This is a second and harder search, whose top is given in place of the first one's.", "known_errors": ["Against 15 barriers of small molecules on Ru, Rh, Ir and NiAl, derived from measurements (three are those of functionals that match molecular beams, one of them RPBE), the mean absolute error was 0.41 eV (46% of the mean size) in rev-vdW-DF2, 0.50 (55%) in r²SCAN+rVV10, 0.35 (39%) in optB88-vdW and 0.16 (18%) in RPBE. On average rev-vdW-DF2 put the 7 from the gas 0.56 eV (77%) too low, the 5 splittings on the surface 0.29 eV (31%) too low and the 3 recombinations 0.28 eV (22%) too high. In rev-vdW-DF2, 29 differences between them of over 0.2 eV (0.87 on average) were 58% off, and 86% had the right sign. So rev-vdW-DF2 missed our pass mark (0.2 eV and 25%, with differences under 50% off and 85% right in sign). RPBE met it. Trends between faces are barely tested. No measured case had a halogen, a precursor or a large ligand, or was on Mo or a silicide.", "A random 162 steps were searched again on PET-MAD alone, about three times as hard and from another seed. In rev-vdW-DF2 its top was over 0.1 eV lower (about 14% of a typical barrier) in 24, and that much higher in 11. Only 10 of the lower ones were converged saddles that lead to the products, and those were at most 0.5 eV lower.", "As a test of the program alone, VASP made r²SCAN+rVV10 single points on the same structures for 1099 steps of smaller fragments without spin. Its barriers differed from our DFT code's by a mean 0.004 eV (0.6% of their mean size), and by at most 0.03."], "outcome": "The top is a saddle that was converged on DFT's forces, with a negative curvature along its mode. DFT relaxations from its two sides gave the structures before and after it. Those could stop at 0.05 eV/Å, so either may be a shelf and no true minimum.", "top_above_the_reactants_eV": {"rev-vdW-DF2": 2.12, "r²SCAN+rVV10": 2.2, "optB88-vdW": 2.22, "RPBE": 2.57, "range": "0.45 eV, 20% of their mean size (0.10 eV without RPBE)"}, "reaction_energy_eV": {"rev-vdW-DF2": -0.38, "r²SCAN+rVV10": -0.53, "optB88-vdW": -0.31, "RPBE": -0.32, "range": "0.22 eV, 57% of their mean size (0.22 eV without RPBE)", "signs": "agree"}, "rates": {"about": "By transition-state theory, at kT/h over the highest in free energy of the top and the two sides, with no tunnelling, diffusion or count of equivalent paths. Where two fragments meet, a constant is per site, and is to be multiplied by both coverages. The adsorbate's atoms vibrate harmonically on a rigid slab, with imaginary modes and those under 50 cm⁻¹ raised to that, which understates the entropy of what is loosely bound.", "°C": [200, 300, 400], "forward": {"rev-vdW-DF2_zero_point_change_to_the_top_eV": -0.24, "rev-vdW-DF2_prefactor_over_the_top_at_300_°C_per_s": "1.2e+12", "log10_rate_constant_per_s": {"rev-vdW-DF2": [-8.0, -4.4, -1.9], "r²SCAN+rVV10": [-8.9, -5.2, -2.6], "optB88-vdW": [-9.1, -5.4, -2.7], "RPBE": [-12.8, -8.4, -5.3], "range": [4.8, 4.0, 3.4], "range_without_RPBE": [1.1, 1.0, 0.8]}}, "backward": {"rev-vdW-DF2_zero_point_change_to_the_top_eV": -0.22, "rev-vdW-DF2_prefactor_over_the_top_at_300_°C_per_s": "4.7e+11", "log10_rate_constant_per_s": {"rev-vdW-DF2": [-12.6, -8.3, -5.4], "r²SCAN+rVV10": [-15.0, -10.4, -7.1], "optB88-vdW": [-13.0, -8.7, -5.7], "RPBE": [-16.7, -11.8, -8.3], "range": [4.1, 3.5, 2.9], "range_without_RPBE": [2.4, 2.1, 1.7]}}}, "in_rev-vdW-DF2": {"apart": {"CH2CHCHCH2O*": "C to 1 Ir (×3); O to 1 Ir", "O*": "O to 2 Ir", "CH2CHCHCHO*": "C to 1 Ir (×4); O to 1 Ir", "OH*": "O to 2 Ir"}, "along_the_path": {"before": {"eV_against_the_top_on_the_structures_mesh": -1.1, "parting_C8–H10_Å": 1.11, "forming_H10–O12_Å": 2.5, "bonded": "C to 2 Ir; H to 1 Ir; C to 1 Ir (×2); O to 1 Ir; O to 2 Ir"}, "top": {"eV_against_the_top_on_the_structures_mesh": 0.0, "parting_C8–H10_Å": 1.41, "forming_H10–O12_Å": 1.28, "bonded": "C to 2 Ir; H to 1 Ir; C to 1 Ir (×2); O to 1 Ir; O to 2 Ir"}, "after": {"eV_against_the_top_on_the_structures_mesh": -1.26, "parting_C8–H10_Å": 2.97, "forming_H10–O12_Å": 0.98, "bonded": "C to 2 Ir; H to 1 Ir; C to 1 Ir (×2); O to 1 Ir; O to 2 Ir"}}, "at_the_top": {"bonds_to_the_slab_Å": {"C1–Ir(s)": [2.18, 2.25], "H2–Ir(s)": [1.84], "C4–Ir(s)": [2.14], "C6–Ir(s)": [2.16], "O11–Ir(s)": [2.07], "O12–Ir(s)": [1.98, 2.09]}, "own_bonds_Å": {"C1–H2": 1.2, "C1–C4": 1.44, "C4–C6": 1.51, "C6–C8": 1.49, "C8–O11": 1.34}, "bader_charge_e": -1.09, "bader_charges_e": {"C1": -0.22, "C4": -0.08, "C6": -0.09, "C8": 0.5, "O11": -0.95, "O12": -0.84}, "work_function_eV": {"clean": 5.53, "with_it": 4.84}, "d_band_centre_of_the_bonded_atoms_when_clean_eV": -2.03, "largest_move_of_a_slab_atom_Å": 0.17, "wavenumbers_cm-1": "1717i 163 172 203 248 257 317 326 374 397 440 445 526 556 685 719 814 832 909 930 987 1020 1085 1143 1151 1170 1192 1237 1303 1314 1428 2019 2848 2949 3015 3052", "structure_Å": "C1 0.00 0.00 1.75; H2 0.77 -0.91 1.86; H3 0.41 0.82 2.34; C4 -1.39 -0.39 1.88; H5 -2.02 0.15 2.60; C6 -1.81 -1.79 1.50; H7 -1.19 -2.57 1.96; C8 -3.26 -1.99 1.75; H9 -3.56 -2.19 2.80; H10 -3.50 -3.34 1.41; O11 -4.10 -1.12 1.18; O12 -3.91 -4.55 1.29; Ir(s) 1.06 -1.03 0.05; Ir(s) -1.18 0.73 0.07; Ir(s) -1.47 -1.86 -0.63; Ir(s) -3.64 -0.16 -0.60; Ir(s) -5.44 -4.41 0.05; Ir(s) -3.21 -6.12 0.10"}}, "run_times": ["a search for a fragment's poses with the learned potential PET-MAD (83 atoms): 1,475 s on 16 vCPUs (Intel Xeon 6975P-C).", "a search for a step's saddles with the learned potential PET-MAD (84 atoms): 2,084 s on 16 vCPUs (AMD EPYC).", "rev-vdW-DF2 search for a saddle and its ends in our DFT code, with the learned potential PET-MAD choosing the steps (84 atoms): 1,539 s on 16 vCPUs (AMD EPYC).", "rev-vdW-DF2 relaxation of a slab in our DFT code (72 atoms): 37 s on 16 vCPUs (AMD EPYC).", "rev-vdW-DF2 single point on a slab in our DFT code, with a search for lower electronic states, 3 runs (72 to 84 atoms): 23 to 673 s each on 16 vCPUs (AMD EPYC).", "r²SCAN+rVV10 single point on a slab in our DFT code, with a search for lower electronic states, 2 runs (72 to 84 atoms): 120 to 436 s each on 16 vCPUs (AMD EPYC).", "optB88-vdW single point on a slab in our DFT code, with a search for lower electronic states, 2 runs (72 to 84 atoms): 48 to 60 s each on 16 vCPUs (AMD EPYC).", "RPBE single point on a slab in our DFT code, with a search for lower electronic states, 2 runs (72 to 84 atoms): 37 to 98 s each on 16 vCPUs (AMD EPYC).", "searches for saddles and their ends with a learned potential, and not DFT (84 atoms): 19 s on one shared H100.", "rev-vdW-DF2 force constants of an adsorbate by finite differences in our DFT code, 2 runs (84 atoms): 656 to 1,072 s each on 16 vCPUs (AMD EPYC)."]}